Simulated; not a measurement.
{"formula": "Rb2TlRuCl6", "space_group": "I4/m", "property": "refractive index and optical absorption", "method": {"name": "r²SCAN+rVV10 by independent particles, moved to HSE06's gap, without excitons, local fields, phonons or spin–orbit coupling", "program": "dft", "known_error": "We have no test on magnets, and in our tests on 54 other crystals with direct gaps over 1.2 eV, it missed the refractive index measured below the gap by 3% on average."}, "notes": ["Spin–orbit coupling, which is left out, may change the gap and this spectrum.", "The onsets share the error of HSE06's gap. In our one test on a magnet of a 4d or 5d metal HSE06's gap was about 2 eV wider than the measured one, and in 44 magnetic insulators of 3d metals it missed by 0.7 eV on average.", "The remaining notes are on the crystal's structure and ground state.", "Without a U, the gap in r²SCAN+rVV10 of a compound with moments on an open d shell can be several times too narrow.", "The magnetic orders were compared without spin–orbit coupling, which is strong on Ru, and can change which is lowest.", "r²SCAN+rVV10 can choose the wrong magnetic order, or give one to a crystal that really has none."], "caution": "Some of these results are doubtful; see the notes after them.", "values": {"refractive_index_at_long_wavelengths": 1.93, "electronic_permittivity": 3.71, "refractive_index_at_589_nm": 2.04, "refractive_index_at_589_nm_by_polarisation": {"across c": 2.05, "along c": 2.03}, "birefringence_at_long_wavelengths": 0.032, "birefringence_at_589_nm": 0.031, "abbe_number": null, "onset_of_direct_absorption_at_1_per_μm_eV": 3.09, "onset_above_band_gap_eV": 1.07, "onset_of_direct_absorption_at_10_per_μm_eV": 3.13, "direct_absorption_at_589_nm_per_μm": 0, "efficiency_of_an_ideal_solar_cell_0.5_μm_thick_by_direct_absorption_percent": 6.6}, "structure": {"cell": {"a": 7.296, "c": 10.867}, "sites": [["Rb", "4d", 0, 0.5, 0.25], ["Tl", "2a", 0, 0, 0], ["Ru", "2b", 0, 0, 0.5], ["Cl", "4e", 0, 0, 0.278], ["Cl", "8h", 0.2155, 0.348, 0]], "relaxed_in": "r²SCAN+rVV10", "starting_structure": "a calculated one from the Open Quantum Materials Database"}, "ground_state": {"method": "r²SCAN+rVV10", "program": "dft", "energy_above_hull_meV_per_atom": 41, "magnetic_order": "antiferromagnetic"}, "notes_on_the_results": {"notes": ["Every transition is moved up by 1.47 eV, which makes the least direct gap 2.11 eV, as in HSE06. The band gap in HSE06 is 2.02 eV, and without phonons nothing is absorbed between the two.", "The transition across r²SCAN+rVV10's least direct gap is forbidden or nearly so: its Kane energy 2|p|²/m is under 0.01 eV. The first transition at that point whose mean Kane energy is 1 eV or more lies 2.45 eV higher.", "Direct absorption that is under 1 per μm, but can still matter in a thick piece, begins at the least direct gap of 2.11 eV.", "Some polarisation reaches 1 per μm at 2.12 eV, and each has done so by 2.58 eV. But they don't all reach it at once until 3.25 eV. By axis, it is first reached at 3.08 eV across c and 2.12 eV along c.", "Up to 9 eV, the mean ε₂, smoothed by 0.1 eV, has 5 peaks, of which the lowest in energy and the most prominent are 1.7 at 3.2 eV, 4.0 at 4.8 eV, 2.9 at 6.0 eV and 3.2 at 7.2 eV.", "The mean index rises by 0.0730 from 656 to 486 nm, for an Abbe number of 14.3, which doesn't count, since the crystal absorbs at or near those wavelengths.", "Sunlight (AM1.5G) offers 14.2 mA/cm² above the band gap of 2.02 eV, of which a film 500 nm thick on a mirror, with no reflection at its front, absorbs 4.3 by direct transitions. With only the radiative loss of a perfect absorber with that gap, a film's efficiency would be 6.6%. That is as uncertain as the absorption near the edge.", "The shift exceeds the gap that it corrects, so the strength of the absorption near the edge is uncertain. Where that absorption is strong, the index is uncertain too, even at long wavelengths. In a magnet one shift for all transitions is crude, and those within an ion's own shell, which colour many such crystals, are missing. With Tl, spin–orbit coupling could lower the edge by anything from almost nothing to about 1.2 eV, and no value from this spectrum is corrected for that. If p, d or f levels of Tl form a band edge, spin–orbit coupling mixes them, which can brighten a weak or forbidden transition, though not one that parity forbids, and can shrink the spread between polarisations.", "The order of its spins splits polarisations that the given structure makes alike, so the spread of the onsets is unsure, and the birefringence may owe something to that order."]}, "run_times": {"this_property": ["HSE06 single point with band energies (20 atoms, 16 k-points, bands at 6 k-points, spin-polarised): 31 s on 16 vCPUs (AMD EPYC).", "r²SCAN+rVV10 single point with independent-particle optics (20 atoms, 64 k-points, 201 bands, k·p interpolation between the k-points, spin-polarised): 44 s on 16 vCPUs (AMD EPYC).", "r²SCAN+rVV10 single point with independent-particle optics (20 atoms, 64 k-points, 1 k-point for the optics, 42 empty bands, spin-polarised): 45 s on 16 vCPUs (Intel Xeon).", "Together these used 32 vCPU-minutes."]}}